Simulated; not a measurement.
{"formula": "Bi3FeMo2O12", "space_group": "C2/c", "property": "cell", "units": {"volume": "Å³ per atom", "a": "Å", "b": "Å", "c": "Å", "β": "degrees"}, "notes": ["A calculated cell leaves out zero-point and thermal expansion, unless its method names them.", "The starting structure is a calculated one from the Materials Project, with 36 atoms in the primitive cell.", "The ground states with a U are in r²SCAN+U (U = 2.5 eV on Fe and 2.7 eV on Mo) and PBE+U (U = 3.5 eV on Fe and 4.38 eV on Mo).", "Each ground state has the lowest of a few collinear magnetic orders, which needn't be the real crystal's.", "A method without structure_from relaxed the crystal itself. Its time sums all of its runs on this crystal, with any search of magnetic orders. A method with structure_from starts from that ground state, whose runs its time leaves out, and so does one with relaxed_again_from, which then relaxes the crystal by its own method. Runs on elements and free atoms, which many crystals share, are mostly left out too. Machines differ, so like runs' times can differ severalfold. K-points are counted before symmetry."], "caution": "Some of these results are doubtful; see the notes after them.", "calculated": {"the local density approximation": [{"method": "LDA", "program": "dft", "values": {"volume": 13.05, "a": 16.662, "b": 11.374, "c": 5.212, "β": 107.94}, "magnetic_order": "antiferromagnetic", "vCPU_hours": 3.7, "longest_run": "LDA single point with band energies (72 atoms, 48 k-points, bands at 38 k-points, spin-polarised): 2.2 min on 16 vCPUs (AMD EPYC)"}], "GGAs": [{"method": "BLYP", "program": "dft", "values": {"volume": 15.02, "a": 17.297, "b": 12.124, "c": 5.412, "β": 107.67}, "magnetic_order": "antiferromagnetic", "vCPU_hours": 3.6, "longest_run": "BLYP single point with band energies (72 atoms, 48 k-points, bands at 37 k-points, spin-polarised): 4.2 min on 16 vCPUs (Intel Xeon)"}, {"method": "PBE", "program": "dft", "values": {"volume": 14.36, "a": 17.089, "b": 11.888, "c": 5.341, "β": 107.65}, "magnetic_order": "antiferromagnetic", "vCPU_hours": 3.4, "longest_run": "PBE relaxation (72 atoms, 48 k-points, spin-polarised, 5 steps): 2.9 min on 16 vCPUs (AMD EPYC)"}, {"method": "PBEsol", "program": "dft", "values": {"volume": 13.59, "a": 16.843, "b": 11.582, "c": 5.268, "β": 107.83}, "magnetic_order": "antiferromagnetic", "vCPU_hours": 2.7, "longest_run": "PBEsol single point with band energies (72 atoms, 48 k-points, bands at 44 k-points, spin-polarised): 2.5 min on 16 vCPUs (AMD EPYC)"}, {"method": "revPBE", "program": "dft", "values": {"volume": 14.96, "a": 17.235, "b": 12.157, "c": 5.391, "β": 107.56}, "magnetic_order": "antiferromagnetic", "vCPU_hours": 4.0, "longest_run": "revPBE relaxation (72 atoms, 48 k-points, spin-polarised, 5 steps): 2.8 min on 16 vCPUs (AMD EPYC)"}, {"method": "RPBE", "program": "dft", "values": {"volume": 15.2, "a": 17.281, "b": 12.267, "c": 5.414, "β": 107.47}, "magnetic_order": "antiferromagnetic", "vCPU_hours": 6.6, "longest_run": "RPBE relaxation (72 atoms, 48 k-points, spin-polarised, 5 steps): 11 min on 16 vCPUs (Intel Xeon)"}], "GGAs with dispersion forces": [{"method": "PBE+D3", "program": "dft", "caution": "Some of these results are doubtful; see the notes after them.", "values": {"volume": 13.88, "a": 16.938, "b": 11.7, "c": 5.294, "β": 107.7}, "magnetic_order": "antiferromagnetic", "vCPU_hours": 2.7, "longest_run": "PBE+D3 single point with band energies (72 atoms, 48 k-points, bands at 36 k-points, spin-polarised): 2.6 min on 16 vCPUs (AMD EPYC)"}, {"method": "revPBE+D3", "program": "dft", "caution": "Some of these results are doubtful; see the notes after them.", "values": {"volume": 13.92, "a": 16.936, "b": 11.733, "c": 5.294, "β": 107.64}, "magnetic_order": "antiferromagnetic", "vCPU_hours": 4.1, "longest_run": "revPBE+D3 single point with band energies (72 atoms, 48 k-points, bands at 45 k-points, spin-polarised): 8.1 min on 16 vCPUs (Intel Xeon)"}], "meta-GGAs": [{"method": "r²SCAN", "program": "dft", "values": {"volume": 13.82, "a": 16.935, "b": 11.666, "c": 5.282, "β": 107.51}, "magnetic_order": "antiferromagnetic", "vCPU_hours": 4.1, "H100_GPU_hours": 0.0056, "longest_run": "r²SCAN single point with band energies (72 atoms, 48 k-points, bands at 45 k-points, spin-polarised): 7.8 min on 16 vCPUs (Intel Xeon)"}, {"method": "r²SCAN+D3", "program": "dft", "caution": "Some of these results are doubtful; see the notes after them.", "values": {"volume": 13.61, "a": 16.868, "b": 11.584, "c": 5.26, "β": 107.5}, "magnetic_order": "antiferromagnetic", "vCPU_hours": 3.7, "longest_run": "r²SCAN+D3 single point with band energies (72 atoms, 48 k-points, bands at 45 k-points, spin-polarised): 3.1 min on 16 vCPUs (AMD EPYC)"}, {"method": "r²SCAN+D4", "program": "dft", "values": {"volume": 13.67, "a": 16.884, "b": 11.604, "c": 5.266, "β": 107.5}, "magnetic_order": "antiferromagnetic", "vCPU_hours": 3.5, "longest_run": "r²SCAN+D4 single point with band energies (72 atoms, 48 k-points, bands at 45 k-points, spin-polarised): 2.5 min on 16 vCPUs (AMD EPYC)"}, {"method": "r²SCAN+rVV10", "program": "dft", "values": {"volume": 13.57, "a": 16.856, "b": 11.567, "c": 5.256, "β": 107.52}, "magnetic_order": "antiferromagnetic", "vCPU_hours": 4.1, "longest_run": "r²SCAN+rVV10 single point with band energies (72 atoms, 48 k-points, bands at 45 k-points, spin-polarised): 4.9 min on 16 vCPUs (AMD EPYC)"}], "functionals with a Hubbard U": [{"method": "PBE+U", "program": "dft", "values": {"volume": 14.38, "a": 17.111, "b": 11.876, "c": 5.345, "β": 107.57}, "magnetic_order": "antiferromagnetic", "vCPU_hours": 4.2, "longest_run": "PBE+U single point with band energies (72 atoms, 48 k-points, bands at 36 k-points, spin-polarised): 2.8 min on 16 vCPUs (AMD EPYC)"}, {"method": "r²SCAN+U", "program": "dft", "values": {"volume": 13.83, "a": 16.95, "b": 11.656, "c": 5.283, "β": 107.41}, "magnetic_order": "antiferromagnetic", "vCPU_hours": 3.9, "H100_GPU_hours": 0.0018, "longest_run": "r²SCAN+U single point with band energies (72 atoms, 48 k-points, bands at 37 k-points, spin-polarised): 3.1 min on 16 vCPUs (AMD EPYC)"}], "hybrid functionals": [{"method": "B3LYP", "program": "dft", "values": {"volume": 14.49, "a": 17.118, "b": 11.946, "c": 5.348, "β": 107.49}, "magnetic_order": "antiferromagnetic, undecided", "vCPU_hours": 15, "H100_GPU_hours": 0.0033, "longest_run": "B3LYP single point (72 atoms, 2 k-points, spin-polarised): 10 min on 32 vCPUs (Intel Xeon)"}, {"method": "HSE06", "program": "dft", "values": {"volume": 13.96, "a": 16.948, "b": 11.756, "c": 5.284, "β": 107.36}, "magnetic_order": "antiferromagnetic, undecided", "vCPU_hours": 15, "H100_GPU_hours": 0.0033, "longest_run": "HSE06 single point (72 atoms, 2 k-points, spin-polarised): 8.8 min on 32 vCPUs (AMD EPYC)"}, {"method": "HSE06+D3", "program": "dft", "caution": "Some of these results are doubtful; see the notes after them.", "values": {"volume": 13.41, "a": 16.778, "b": 11.533, "c": 5.229, "β": 107.4}, "magnetic_order": "antiferromagnetic, undecided", "vCPU_hours": 14, "longest_run": "HSE06+D3 single point (72 atoms, 2 k-points, spin-polarised): 8.5 min on 32 vCPUs (Intel Xeon)"}, {"method": "HSEsol", "program": "dft", "values": {"volume": 13.42, "a": 16.781, "b": 11.531, "c": 5.233, "β": 107.47}, "magnetic_order": "antiferromagnetic, undecided", "vCPU_hours": 129, "H100_GPU_hours": 0.0033, "longest_run": "HSEsol relaxation (72 atoms, 2 k-points, spin-polarised, 8 steps): 1.7 h on 32 vCPUs (Intel Xeon)"}, {"method": "PBE0", "program": "dft", "values": {"volume": 13.94, "a": 16.941, "b": 11.747, "c": 5.283, "β": 107.36}, "magnetic_order": "antiferromagnetic, undecided", "vCPU_hours": 16, "H100_GPU_hours": 0.0033, "longest_run": "PBE0 single point (72 atoms, 2 k-points, spin-polarised): 6.3 min on 32 vCPUs (AMD EPYC)"}, {"method": "r²SCAN0", "program": "dft", "values": {"volume": 13.65, "a": 16.87, "b": 11.616, "c": 5.249, "β": 107.21}, "magnetic_order": "antiferromagnetic, undecided", "vCPU_hours": 16, "H100_GPU_hours": 0.0033, "longest_run": "r²SCAN0 single point (72 atoms, 2 k-points, spin-polarised): 7.8 min on 32 vCPUs (AMD EPYC)"}, {"method": "r²SCANh", "program": "dft", "values": {"volume": 13.75, "a": 16.908, "b": 11.644, "c": 5.268, "β": 107.38}, "magnetic_order": "antiferromagnetic, undecided", "vCPU_hours": 12, "H100_GPU_hours": 0.0033, "longest_run": "r²SCANh single point (36 atoms, 12 k-points, spin-polarised): 6.4 min on 16 vCPUs (AMD EPYC)"}]}, "notes_on_the_results": {"notes_on_several_methods": [{"methods": ["PBE+D3", "revPBE+D3", "r²SCAN+D3", "HSE06+D3"], "note": "D3's coefficients change steeply with this crystal's size, which may have given it a false cell, energy, modulus or magnetic order."}]}}